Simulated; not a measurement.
{"formula": "In2Te3", "space_group": "Imm2", "property": "relaxed structure and ground state", "method": {"name": "PBEsol", "program": "VASP 6.6.1", "in_general": "The crystal is relaxed with density functional theory in VASP, a plane-wave PAW code, using PBEsol, a GGA functional, with spin. DFT starts from a learned potential's guess (PET-MAD or PET-OMat) where that lies near the starting structure, and from the starting structure too where the guess goes far. A few collinear magnetic orders are tried wherever a moment survives, and the relaxation keeps the starting symmetry unless such an order lowers it. All this is at 0 K, for perfectly ordered crystals, without zero-point energy, spin–orbit coupling, a Hubbard U or long-range dispersion forces. VASP gives the energies, forces and stresses, and our own optimiser moves the atoms and the cell, with the stress corrected for the finite cutoff.", "caveats": ["Spin–orbit coupling, which is left out, may narrow or close this gap. In our tests on 257 tellurides, pooled over methods from PBE and r²SCAN to hybrids and G₀W₀, it took 0.2 eV off the gap in the median, and up to 0.6.", "The real crystal is zinc blende with a third of its In sites empty, at random or in a large superstructure. This is a small ordered model of it, in Imm2."]}, "values": {"volume_Å3_per_atom": 35.04, "density_g_per_cm3": 5.8, "formation_energy_eV_per_atom": -0.249, "band_gap_eV": 0.09, "least_direct_gap_eV": 0.12, "magnetic_order": "none"}, "structure": {"cell": {"a": 4.362, "b": 13.046, "c": 6.158}, "sites": [["In", "4d", 0, 0.1603, 0], ["Te", "2a", 0, 0, 0.288], ["Te", "4d", 0, 0.3544, 0.2032]], "relaxed_in": "PBEsol", "starting_structure": "a calculated one from the Materials Project", "before_relaxation": {"space_group": "Imm2", "cell": {"a": 4.474, "b": 13.414, "c": 6.449}, "sites": [["In", "4d", 0, 0.1613, 0], ["Te", "2a", 0, 0, 0.2669], ["Te", "4d", 0, 0.3476, 0.2166]]}}, "notes_on_the_results": {"notes": ["Relaxed In₂Te₃: space group Imm2, 5 atoms in the primitive cell, 35.04 Å³ per atom, 5.80 g/cm³", "Neighbours: In has 4 Te (1 at 2.74, 1 at 2.83 and 2 at 2.85 Å) [InTe₄ tetrahedron, angles 100 to 113°]. Te1 has 2 In at 2.74 Å (99° apart). Te2 has 3 In (1 at 2.83 and 2 at 2.85 Å).", "Formation energy: −0.249 eV per atom, from tetragonal In (space group I4/mmm) and trigonal Te (space group P3_121).", "Magnetism: no moments survive from a start with parallel spins.", "Band gap (PBEsol): 0.09 eV, indirect, from the zone-boundary point k = (0, 1, 0) to Γ. The least direct gap is 0.12 eV, at Γ. Spin–orbit coupling, which is left out, may narrow or close this gap. In our tests on 257 tellurides, pooled over methods from PBE and r²SCAN to hybrids and G₀W₀, it took 0.2 eV off the gap in the median, and up to 0.6. Here k is in the reciprocal axes of the conventional cell."]}, "run_times": {"this_calculation": ["The learned potential PET-MAD, first guess at the structure, which DFT may not use (5 atoms): 16 s on 4 vCPUs (AMD EPYC).", "VASP, PBEsol single point (5 atoms, 24 k-points, spin-polarised, light settings): 22 s on 16 vCPUs (AMD EPYC).", "The learned potential PET-OMat, finite-difference Hessian to precondition DFT's relaxation, 2 runs (5 atoms): 11 to 14 s each on 4 vCPUs (AMD EPYC).", "VASP, PBEsol relaxation, 2 runs (5 atoms): 68 s (120 k-points, 5 steps) and 1.7 min (243 k-points, 3 steps) on 16 vCPUs.", "VASP, PBEsol single point with band energies (5 atoms, 243 k-points, bands at 130 k-points): 71 s on 16 vCPUs (AMD EPYC).", "Together these used 73 vCPU-minutes."]}}